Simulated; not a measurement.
{"film": "Rh", "face": "Rh(111)", "precursor": "Rh(C2H4)2Cp", "co_reactants": ["HCHO"], "abbreviations": {"CpH": "cyclopentadiene, C5H6", "Cp": "cyclopentadienyl, C5H5"}, "about": "A calculated cycle of thermal atomic layer deposition (ALD), in growth on one face of the film itself, so it says nothing of nucleation on another material. Its values are calculated, and use a measurement only where they say so. The precursor and the process may never have been tried, and volatility wasn't calculated. * marks an adsorbed species, (g) a gas and (s) a solid. Formulas show which atoms are joined, and no multiple bonds.", "caveat": "In rev-vdW-DF2's tests of this slab with Cl, CO and an adatom, a finer k-mesh than the energies' moved an energy of adsorption by up to 0.01 eV (0.6%), a wider cell (where the site was the same) by 0.04 eV (2.1%), and more held layers by 0.06 eV (3.0%), where the percentages are of those energies' mean size. The clean slab has no moment in rev-vdW-DF2, but r²SCAN+rVV10 has a magnetic state that is 3 meV an atom lower, which isn't used.", "series": ["Thermal ALD on Rh(111) with HCHO, in which the metal's precursor changes", "Thermal ALD on Rh(111) from Rh(C2H4)2Cp, in which the co-reactant changes", "Thermal ALD from Rh(C2H4)2Cp and HCHO, in which the film or its face changes"], "conditions": "Rh(C2H4)2Cp at 10 Pa for 2 s, then HCHO at 100 Pa for 10 s, each followed by 5 s in vacuum.", "method": {"slab": "The slab was cut from the crystal at rev-vdW-DF2's lattice (a = 3.811 Å), and is 6.6 Å thick, with its lowest 50% of atoms held.", "dft": "Plane-wave PAW DFT in our DFT code. Each adsorbed fragment and each step was calculated alone on a slab about 11 to 14 Å wide. Learned potentials proposed poses and paths, and rev-vdW-DF2 gave the structures and the adsorbates' harmonic vibrations. r²SCAN+rVV10, optB88-vdW and RPBE are single points on those. optB88-vdW is close kin to rev-vdW-DF2, so their agreement shows little. RPBE has no dispersion, and can leave a molecule unbound on those structures, which acts as a false barrier to its landing, so its kinetics means little for bulky precursors.", "network": "The steps were listed by rule: the loss of each ligand, the scissions of small fragments, chosen transfers of H and of ligands, and the ways to volatile products. A step outside that list may be faster. A metal complex or silane that any of our cycles doses is taken only in the pose in which it lands, even where a step makes it on the face. Some have a form that is lower by 0.2 to about 2 eV, so such a step can be far too slow. A larger ligand breaks down only by the one or two routes that a rough search with the learned potential PET-MAD found easiest, and takes H in one order. That choice matters: for one Ru precursor, adding other cycles' carbon fragments cut the growth 7 to 600 times, and the precursor's own deposition thousands of times.", "rates": "Harmonic transition-state theory, on the adsorbates' own modes less a saddle's lowest, with those under 50 cm⁻¹ raised to that, and ideal gases with their full entropy. There's no tunnelling, and equivalent paths count once. Diffusion and a molecule's landing in its adsorbed state are assumed to have no barrier. An atom joins or leaves a solid, with no barrier, as a bare adatom. On a flat face a lone one usually lies well above the solid, so the last ligand may leave more easily at a real step or island. A metal atom can also do so with one of the face's O, as at a kink, and in a further run with one halogen. Either can give etching, which may or may not be real. Where DFT's layers of a compound film's own elements, or of Al or Zn, gather into islands, atoms also pass straight between those and the solids, which can speed etching as well as growth, though a step's values are a lone adatom's. Other atoms first have to leave theirs.", "simulation": "Our own mean-field rate equations, with 15 sites a nm² and nothing fitted to measurements, ran from the clean face for up to 100 cycles. Residues can go on building up for thousands, so even a growth that isn't marked as still changing may later fall, or stop. By-products never return, one with a metal, Si or B but no C or H leaves no faster than its vapour pressure in that functional allows (where it isn't also a reactant, and the calculated solids and 100 Pa of O2 can make it up; RPBE's is often many powers of ten above the others', and can give false etching), and the face keeps its structure. In a cycle, residues stay on top and block the face, and a solid that their chemical potentials favour is only noted. The precursor was also run by itself, on the steps that all its cycles on this face share, and once more with its metal's carbides, nitrides, oxides and phosphides free to grow and one atomic layer of the film within reach. Any carbon of its own can also become graphite, with no barrier, in a third such run, and in no other. In those three its own O, and its N except on a nitride, are crowded as its other fragments are. No other solid has a surface of its own, so the model can miss the growth of an oxide that ends a real window. The cycles ended sooner only where they repeated exactly, or were very slow to integrate. Any others are marked as still changing if their deposit varied by over 5% plus 0.005 atoms a nm² in the last 30, unless they swing. A swing's mean can depend on the time steps. Bare foreign adatoms that are under 1e-20 a site name no solid, unless the face also holds islands of them, or bare carbon chains.", "crowding": "A fragment's binding weakens as in DFT's layers of it, or of one with the same two or more atoms other than H, and steeply beyond the densest, which a small cell can make too sharp for a large ligand. Any other, and NH3, is raised by the layer's spreading pressure times its van der Waals footprint, and if it's volatile by at most its binding. Any attraction in DFT's layers is left out, unless single atoms gather into islands. A gas with a calculated vapour pressure counts as volatile above 1e-4 Pa, a sharp switch that can itself start or stop the growth. Only this cycle's own layers lend their curves, so another cycle on this face may crowd the same fragment differently. A molecule that may lie on top of the layer takes almost no room, so one that evaporates slowly can pile up past a layer. A metal complex's saddle is raised as its reactants are, and any other by the mean of its two sides. There are no hydrogen bonds between unlike species, so NH3 and H2O are hindered too much. In 5678 of our rev-vdW-DF2 calculations of a fragment or a saddle in a layer of another, made after this rule was chosen, the mean rise was 0.52 eV, and 0.80 eV by this rule, whose mean error was 0.50 eV (77% of the rises' mean size). 40% of those layers were of O, CO, Cl or F, and 75% on pure metals. A full layer can jam, since a step's products need their whole size in it, which can give a false lack of growth. Growth can be very sensitive to those sizes: making one residue 7% smaller cut one cycle's a hundredfold, and giving fragments that differ only in H their own sizes, in place of one, moved some onsets by over 200 K, in several functionals alike. The model also assumes that H crowds only H, that bare metal atoms crowd only each other, that a co-reactant's own O, N, halogen, Si, B, Al or Zn species crowd only each other (but for O beside a halide or oxide precursor), and that all the rest crowd each other. In DFT's layers those groups do crowd each other. The assumption stands in for a real layer's defects and for reactions on top of it, so the groups' amounts can add up to more than a real face holds. One further run has a single group. Where a layer was calculated in two cells, and its lone fragment binds more strongly in the wider one than in the narrower, that gain is left out, as is any smaller repulsion."}, "checks_against_measurements": ["This model missed our pass mark against published processes (70% of each outcome right, and temperatures within 50 K, better than guessing their median and 75% in order). So did an earlier version, whose cases guided its changes. It ran at its own doses, on flat faces, and is fitted to no case, but wasn't built blind to any. Growth counted, self-limited or not, at any temperature that the paper tried, unless one foreign solid stayed favoured. The figures are rev-vdW-DF2's. Its new cases are too few for a pass. Of 6 processes that grew the metal, it grew it in 3, but all of those are just old cases with one more dose. In 6 that grew an oxide or a nitride, it grew no metal, but nothing else either. For 7 precursors, its temperatures of decomposition were a mean 219 K from the published ones (42% of the absolute temperature; +162 K with its sign), or 120 K (23%; +40 K) if their carbon can become graphite, against 85 K for guessing their median. Many of the published ones are only upper bounds, and one is disputed. On the old cases, which are no test of the changes, it grew the metal in 19 of the 24 that did (RPBE in 4, and rev-vdW-DF2 in 2 if every adsorbate crowds every other), and wrongly in 3 of the 11 that didn't. It was off by 78 K (16%; +58 K) in 18 lowest reported temperatures of growth, against 47 K for guessing, and by 267 K (50%; +255 K) in 8 of decomposition, or 126 K (24%; +37 K) with graphite, against 86 K. Temperatures outside 50 to 650 °C count as those ends, and without graphite 9 of the 15 precursors didn't decompose below 650 °C. Most of the processes that grew the metal burn the ligands of Ru, Rh or Ir, and none confirms the model's growth from a chloride, or of a silicide or an aluminide.", "Against the tabulated enthalpies of 26 whole reactions of 12 precursors (halides, carbonyls and RuO₄), for each molecule of precursor, the mean absolute error was 1.57 eV (47% of the mean size) in rev-vdW-DF2, 1.59 (47%) in r²SCAN+rVV10, 1.94 (57%) in optB88-vdW and 1.76 (52%) in RPBE. Every one was too far uphill in every method, so the methods' spread doesn't show this error. VASP repeated three of them in all but RPBE, and was a further 0.05 to 0.36 eV uphill (2% to 13% of the error). In rev-vdW-DF2, 93 differences between them of over 0.3 eV (5.1 on average) were 15% off, and 95% had the right sign. So rev-vdW-DF2 missed our pass mark (0.5 eV and 15%). For 3 that burn two precursors' ligands, the mean absolute error was 5.53 eV (8.9% of the mean size) in rev-vdW-DF2, 4.46 (7.1%) in r²SCAN+rVV10, 5.67 (9.1%) in optB88-vdW and 4.88 (7.8%) in RPBE. So rev-vdW-DF2 missed our pass mark (the same).", "Against 15 barriers of small molecules on Ru, Rh, Ir and NiAl, derived from measurements (three are those of functionals that match molecular beams, one of them RPBE), the mean absolute error was 0.41 eV (46% of the mean size) in rev-vdW-DF2, 0.50 (55%) in r²SCAN+rVV10, 0.35 (39%) in optB88-vdW and 0.16 (18%) in RPBE. On average rev-vdW-DF2 put the 7 from the gas 0.56 eV (77%) too low, the 5 splittings on the surface 0.29 eV (31%) too low and the 3 recombinations 0.28 eV (22%) too high. In rev-vdW-DF2, 29 differences between them of over 0.2 eV (0.87 on average) were 58% off, and 86% had the right sign. So rev-vdW-DF2 missed our pass mark (0.2 eV and 25%, with differences under 50% off and 85% right in sign). RPBE met it. Trends between faces are barely tested. No measured case had a halogen, a precursor or a large ligand, or was on Mo or a silicide.", "Against 9 binding energies of H, O and small molecules on Ru, Rh and Ir, derived from measurements, the mean absolute error was 0.33 eV (29% of the mean size) in rev-vdW-DF2, 0.49 (43%) in r²SCAN+rVV10, 0.33 (29%) in optB88-vdW and 0.29 (25%) in RPBE. In rev-vdW-DF2, all of them were too strong. RPBE's error is mostly that of NH₃ and two alkanes, which it binds too weakly or not at all. In rev-vdW-DF2, 7 differences between them of over 0.2 eV (0.61 on average) were 25% off, and 100% had the right sign. So rev-vdW-DF2 missed our pass mark (0.2 eV and 25%, with differences under 50% off and 85% right in sign). Trends between faces are barely tested. No measured case had a halogen, a precursor or a large ligand, or was on Mo or a compound."], "this_network": {"fragments": 66, "steps": {"with a saddle": 93, "with an estimated top": 3}, "layers": 13}, "how_steps_are_given": "Each functional's list is the reaction energy and the barrier (electronic, in eV), and log10 of the rate constant per second at 200, 300 and 400 °C. All are for the bare face, and count from reactants that lie apart, so crowding changes them. A rate is the constant times each reactant's coverage, and a landing's is for one site at its dose's pressure. The bonds and the prefactor are rev-vdW-DF2's, and the prefactor goes with the electronic barrier at 300 °C. The lists of fastest steps rank only scissions, chosen transfers and desorption, and not additions or most other reverse steps, which may be faster.", "cycle": {"simulation": "rev-vdW-DF2's at 400 °C", "outcome": "no growth of Rh, with solid C favoured", "route": "A closed route for one unit of film, which doesn't run at any useful rate. It's pieced together from the commonest steps in any of that simulation's cycles, with a preference for taking up a co-reactant and for ordinary by-products.", "net": {"reaction": "Rh(C2H4)2Cp(g) + 15/2 HCHO(g) → Rh(s) + 2 C2H4(g) + 15/2 CO(g) + 5 CH4(g)", "electronic energy, and free energy at 200, 300 and 400 °C with each gas at 1 bar, in eV": {"rev-vdW-DF2": [-2.58, -6.9, -7.75, -8.59], "r²SCAN+rVV10": [-2.83, -7.15, -8.01, -8.84], "optB88-vdW": [-2.96, -7.29, -8.14, -8.98], "RPBE": [-3.88, -8.21, -9.06, -9.9]}, "agreement": "The functionals agree on the sign at 300 °C, where they differ by up to 1.31 eV, or 16% of its mean size.", "by_other_methods": {"about": "Enthalpy at 298 K, partly from measurement. The gases and the solid's free atoms are in each method, in Gaussians, with rev-vdW-DF2's vibrations. The atoms condense by their elements' measured enthalpies of sublimation (CRC Handbook, 2000), and a compound forms from its elements in rev-vdW-DF2. It has no spin–orbit coupling, whose lowering of a heavy atom would put deposition further downhill. No rate or simulation uses it. Against the tabulated enthalpies of 12 reductions of gaseous halides and oxides by H₂, the mean absolute error was 0.46 eV (20% of the mean size) in ωB97M-V, 0.55 (23%) in ωB97M(2) and 0.35 (15%) in CCSD(T). So ωB97M-V missed our pass mark (0.5 eV and 15%). On the 26 reactions by which the slabs' methods were checked, the mean absolute error was 0.72 eV (21% of the mean size) in ωB97M-V, 0.85 (25%) in ωB97M(2) and 0.32 (9.4%) in CCSD(T). On the 3 that burn ligands, the mean absolute error was 1.68 eV (2.7% of the mean size) in ωB97M-V, 1.68 (2.7%) in ωB97M(2) and 0.32 (2.1%) in CCSD(T) (on the 1 that gave a value). No scored case had Rh or Ir.", "enthalpy_at_25_°C_eV": {"CCSD(T)": -5.27, "ωB97M-V": -5.57, "ωB97M(2)": -5.06}}}, "doses": [{"dose": "Rh(C2H4)2Cp", "sum": "Rh(C2H4)2Cp(g) + 4 C* → Rh(s) + CCHCHCHC* + CCHCHC* + 2 C2H4(g)", "steps": [{"step": "Rh(C2H4)2Cp(g) → Rh(C2H4)2(Cp)*", "rev-vdW-DF2": [-1.41, 0.0, 3.7, 3.7, 3.7], "r²SCAN+rVV10": [-1.77, 0.0, 3.7, 3.7, 3.7], "optB88-vdW": [-1.38, 0.0, 3.7, 3.7, 3.7], "RPBE": [0.27, 0.27, -3.8, -3.2, -2.7]}, {"step": "Rh(C2H4)2(Cp)* → Rh(C2H4)2* + (Cp)*", "note": "Its top isn't a converged saddle, but is held where a learned potential's was.", "rev-vdW-DF2": [-1.89, 0.54, 8.0, 8.9, 9.6], "r²SCAN+rVV10": [-2.1, 0.61, 7.2, 8.3, 9.0], "optB88-vdW": [-1.87, 0.51, 8.3, 9.2, 9.8], "RPBE": [-1.26, 0.46, 8.8, 9.6, 10.2], "log10_prefactor": 13.7}, {"step": "Rh(C2H4)2* → Rh(C2H4)* + C2H4*", "rev-vdW-DF2": [-0.11, 0.09, 11.3, 11.4, 11.5], "r²SCAN+rVV10": [-0.08, 0.11, 11.2, 11.4, 11.5], "optB88-vdW": [-0.11, 0.11, 11.2, 11.3, 11.4], "RPBE": [-0.23, 0.16, 10.7, 10.9, 11.1], "bonds_at_the_saddle": "Rh–C 2.60 Å", "log10_prefactor": 12.3}, {"step": "(Cp)* → cyclo[CCHCHCHCH]* + H*", "rev-vdW-DF2": [0.69, 1.13, 2.8, 4.7, 6.0], "r²SCAN+rVV10": [0.66, 1.16, 2.6, 4.5, 5.9], "optB88-vdW": [0.74, 1.19, 2.3, 4.2, 5.6], "RPBE": [0.74, 1.19, 2.3, 4.2, 5.6], "bonds_at_the_saddle": "C–H 1.71 Å", "log10_prefactor": 14.7}, {"step": "cyclo[CCHCHCHCH]* → CHCHCHCHC*", "rev-vdW-DF2": [-0.57, 0.85, 4.3, 5.8, 6.9], "r²SCAN+rVV10": [-0.67, 0.87, 4.1, 5.6, 6.7], "optB88-vdW": [-0.51, 0.9, 3.8, 5.4, 6.5], "RPBE": [-0.5, 0.89, 3.9, 5.4, 6.6], "bonds_at_the_saddle": "C–C 1.98 Å", "log10_prefactor": 13.3}, {"step": "CHCHCHCHC* → CCHCHCHC* + H*", "rev-vdW-DF2": [-0.23, 0.39, 10.6, 11.1, 11.6], "r²SCAN+rVV10": [-0.3, 0.35, 11.0, 11.5, 11.9], "optB88-vdW": [-0.21, 0.42, 10.2, 10.8, 11.3], "RPBE": [-0.27, 0.37, 10.8, 11.3, 11.7], "bonds_at_the_saddle": "C–H 1.50 Å", "log10_prefactor": 14.5}, {"step": "Rh(C2H4)* → Rh* + C2H4*", "rev-vdW-DF2": [0.35, 0.52, 6.8, 7.7, 8.4], "r²SCAN+rVV10": [0.32, 0.46, 7.4, 8.2, 8.8], "optB88-vdW": [0.35, 0.52, 6.7, 7.7, 8.3], "RPBE": [0.61, 0.83, 3.4, 4.9, 6.0], "bonds_at_the_saddle": "Rh–C 2.78 Å", "log10_prefactor": 12.3}, {"step": "C2H4* → C2H4(g)", "times": "2", "rev-vdW-DF2": [1.26, 1.26, 3.3, 5.4, 6.9], "r²SCAN+rVV10": [1.49, 1.49, 0.7, 3.3, 5.1], "optB88-vdW": [1.23, 1.23, 3.6, 5.7, 7.2], "RPBE": [0.51, 0.51, 11.2, 12.0, 12.5], "log10_prefactor": 16.5}, {"step": "C* + H* → CH*", "times": "2", "rev-vdW-DF2": [-0.28, 0.74, 5.5, 6.9, 7.8], "r²SCAN+rVV10": [-0.17, 0.82, 4.7, 6.2, 7.3], "optB88-vdW": [-0.35, 0.74, 5.5, 6.9, 7.9], "RPBE": [-0.37, 0.73, 5.6, 7.0, 8.0], "bonds_at_the_saddle": "C–H 1.61 Å", "log10_prefactor": 13.4}, {"step": "CH* + C* → CHC*", "rev-vdW-DF2": [0.45, 1.33, -1.1, 1.3, 3.1], "r²SCAN+rVV10": [0.57, 1.42, -2.1, 0.5, 2.4], "optB88-vdW": [0.45, 1.31, -1.0, 1.5, 3.2], "RPBE": [0.42, 1.3, -0.8, 1.6, 3.3], "bonds_at_the_saddle": "C–C 2.29 Å", "log10_prefactor": 13.0}, {"step": "CHC* + CH* → CHCHC*", "rev-vdW-DF2": [0.07, 1.21, 0.1, 2.3, 3.9], "r²SCAN+rVV10": [0.16, 1.35, -1.4, 1.2, 2.9], "optB88-vdW": [0.0, 1.17, 0.5, 2.7, 4.2], "RPBE": [0.01, 1.19, 0.3, 2.5, 4.1], "bonds_at_the_saddle": "C–C 2.00 Å", "log10_prefactor": 13.0}, {"step": "CHCHC* + C* → CCHCHC*", "rev-vdW-DF2": [-0.54, 0.99, 2.3, 4.2, 5.5], "r²SCAN+rVV10": [-0.39, 1.15, 0.7, 2.8, 4.3], "optB88-vdW": [-0.56, 1.0, 2.2, 4.1, 5.4], "RPBE": [-0.59, 0.99, 2.4, 4.2, 5.5], "bonds_at_the_saddle": "C–C 2.08 Å", "log10_prefactor": 12.9}, {"step": "Rh* → Rh(s)", "reaction_energy_eV": {"rev-vdW-DF2": -1.55, "r²SCAN+rVV10": -1.62, "optB88-vdW": -1.47, "RPBE": -1.36}}]}, {"dose": "HCHO", "sum": "CCHCHCHC* + CCHCHC* + 15/2 HCHO(g) → 15/2 CO(g) + 5 CH4(g) + 4 C*", "steps": [{"step": "CCHCHC* → CHCHC* + C*", "rev-vdW-DF2": [0.54, 1.53, -2.7, 0.0, 2.0], "r²SCAN+rVV10": [0.39, 1.54, -2.8, 0.0, 1.9], "optB88-vdW": [0.56, 1.56, -3.1, -0.3, 1.7], "RPBE": [0.59, 1.58, -3.3, -0.4, 1.6], "bonds_at_the_saddle": "C–C 2.08 Å", "log10_prefactor": 13.5}, {"step": "HCHO(g) → HCHO*", "times": "15/2", "rev-vdW-DF2": [-1.13, 0.0, 5.2, 5.1, 5.1], "r²SCAN+rVV10": [-1.4, 0.0, 5.2, 5.1, 5.1], "optB88-vdW": [-1.11, 0.0, 5.2, 5.1, 5.1], "RPBE": [-0.34, 0.0, 3.7, 3.3, 3.1]}, {"step": "HCHO* → HCO* + H*", "times": "15/2", "rev-vdW-DF2": [-0.52, 0.13, 13.0, 13.0, 13.1], "r²SCAN+rVV10": [-0.57, 0.11, 13.0, 13.1, 13.1], "optB88-vdW": [-0.43, 0.22, 12.1, 12.3, 12.5], "RPBE": [-0.49, 0.14, 13.0, 13.0, 13.1], "bonds_at_the_saddle": "C–H 1.40 Å", "log10_prefactor": 14.2}, {"step": "HCO* → CO* + H*", "times": "15/2", "rev-vdW-DF2": [-1.08, 0.34, 10.3, 10.8, 11.2], "r²SCAN+rVV10": [-1.15, 0.31, 10.7, 11.2, 11.5], "optB88-vdW": [-1.01, 0.39, 9.8, 10.4, 10.9], "RPBE": [-1.15, 0.35, 10.2, 10.8, 11.2], "bonds_at_the_saddle": "C–H 1.19 Å", "log10_prefactor": 13.9}, {"step": "CO* → CO(g)", "times": "15/2", "rev-vdW-DF2": [2.1, 2.1, -5.7, -1.9, 0.7], "r²SCAN+rVV10": [2.3, 2.3, -7.8, -3.7, -0.8], "optB88-vdW": [2.0, 2.0, -4.6, -1.0, 1.5], "RPBE": [1.58, 1.58, -0.2, 2.7, 4.6], "log10_prefactor": 16.6}, {"step": "CCHCHCHC* + H* → CHCHCHCHC*", "rev-vdW-DF2": [0.23, 0.62, 6.4, 7.6, 8.4], "r²SCAN+rVV10": [0.3, 0.65, 6.1, 7.3, 8.2], "optB88-vdW": [0.21, 0.63, 6.3, 7.5, 8.3], "RPBE": [0.27, 0.64, 6.2, 7.4, 8.3], "bonds_at_the_saddle": "C–H 1.50 Å", "log10_prefactor": 13.0}, {"step": "CHCHCHCHC* → CHCHCHC* + CH*", "rev-vdW-DF2": [0.06, 1.15, 1.6, 3.7, 5.1], "r²SCAN+rVV10": [-0.03, 1.19, 1.2, 3.3, 4.8], "optB88-vdW": [0.15, 1.14, 1.7, 3.7, 5.2], "RPBE": [0.12, 1.09, 2.3, 4.2, 5.6], "bonds_at_the_saddle": "C–C 1.96 Å", "log10_prefactor": 13.8}, {"step": "CHCHCHC* → CHCHC* + CH*", "rev-vdW-DF2": [0.0, 0.92, 3.6, 5.3, 6.4], "r²SCAN+rVV10": [-0.09, 0.96, 3.2, 4.9, 6.1], "optB88-vdW": [0.0, 0.94, 3.4, 5.1, 6.3], "RPBE": [-0.01, 0.94, 3.5, 5.1, 6.3], "bonds_at_the_saddle": "C–C 1.94 Å", "log10_prefactor": 13.4}, {"step": "CHCHC* → CHC* + CH*", "times": "2", "rev-vdW-DF2": [-0.07, 1.14, 2.0, 4.1, 5.5], "r²SCAN+rVV10": [-0.16, 1.19, 1.5, 3.6, 5.1], "optB88-vdW": [0.0, 1.17, 1.7, 3.8, 5.2], "RPBE": [-0.01, 1.18, 1.6, 3.7, 5.2], "bonds_at_the_saddle": "C–C 2.00 Å", "log10_prefactor": 14.1}, {"step": "CHC* + H* → C2H2*", "times": "2", "rev-vdW-DF2": [-0.27, 0.7, 6.0, 7.3, 8.3], "r²SCAN+rVV10": [-0.17, 0.75, 5.4, 6.8, 7.8], "optB88-vdW": [-0.4, 0.7, 6.0, 7.3, 8.3], "RPBE": [-0.39, 0.7, 6.0, 7.3, 8.2], "bonds_at_the_saddle": "C–H 1.61 Å", "log10_prefactor": 13.5}, {"step": "C2H2* → 2 CH*", "times": "2", "rev-vdW-DF2": [-0.46, 0.68, 6.0, 7.1, 8.0], "r²SCAN+rVV10": [-0.57, 0.65, 6.3, 7.4, 8.2], "optB88-vdW": [-0.4, 0.73, 5.4, 6.7, 7.6], "RPBE": [-0.4, 0.72, 5.5, 6.8, 7.7], "bonds_at_the_saddle": "C–C 2.31 Å", "log10_prefactor": 13.1}, {"step": "CH* → C* + H*", "times": "3", "rev-vdW-DF2": [0.28, 1.03, 3.5, 5.2, 6.4], "r²SCAN+rVV10": [0.17, 0.98, 3.9, 5.6, 6.8], "optB88-vdW": [0.35, 1.09, 2.8, 4.6, 5.9], "RPBE": [0.37, 1.1, 2.7, 4.5, 5.9], "bonds_at_the_saddle": "C–H 1.61 Å", "log10_prefactor": 14.2}, {"step": "CH* + H* → CH2*", "times": "5", "rev-vdW-DF2": [0.59, 0.64, 6.3, 7.5, 8.4], "r²SCAN+rVV10": [0.65, 0.69, 5.7, 7.1, 8.0], "optB88-vdW": [0.56, 0.64, 6.3, 7.6, 8.4], "RPBE": [0.55, 0.62, 6.6, 7.8, 8.6], "bonds_at_the_saddle": "C–H 1.44 Å", "log10_prefactor": 13.2}, {"step": "CH2* + H* → CH3*", "times": "5", "rev-vdW-DF2": [0.18, 0.59, 6.7, 7.9, 8.7], "r²SCAN+rVV10": [0.23, 0.64, 6.1, 7.4, 8.3], "optB88-vdW": [0.12, 0.58, 6.8, 7.9, 8.8], "RPBE": [0.14, 0.58, 6.8, 7.9, 8.8], "bonds_at_the_saddle": "C–H 1.58 Å", "log10_prefactor": 13.1}, {"step": "CH3* + H* → CH4*", "times": "5", "rev-vdW-DF2": [0.05, 0.67, 6.7, 8.0, 9.0], "r²SCAN+rVV10": [0.22, 0.79, 5.3, 6.9, 8.1], "optB88-vdW": [-0.15, 0.57, 7.7, 8.9, 9.8], "RPBE": [-0.47, 0.44, 9.0, 10.0, 10.7], "bonds_at_the_saddle": "C–H 1.55 Å", "log10_prefactor": 13.9}, {"step": "CH4* → CH4(g)", "times": "5", "rev-vdW-DF2": [0.14, 0.14, 11.2, 11.3, 11.3], "r²SCAN+rVV10": [0.21, 0.21, 10.6, 10.8, 10.9], "optB88-vdW": [0.19, 0.19, 10.8, 10.9, 11.0], "RPBE": [-0.11, 0.0, 13.0, 13.1, 13.1], "log10_prefactor": 12.6}]}]}, "competing_reactions": {"fastest_steps_of_each_reactant_and_ligand": {"Rh(C2H4)2(Cp)*": [{"step": "Rh(C2H4)2(Cp)* → Rh(C2H4)2* + (Cp)*", "values": "as above"}, {"step": "Rh(C2H4)2(Cp)* → Rh(cyclo[CCHCHCHCH])(C2H4)2* + H*", "rev-vdW-DF2": [-1.73, 0.59, 7.9, 8.8, 9.4], "r²SCAN+rVV10": [-1.95, 0.61, 7.6, 8.6, 9.3], "optB88-vdW": [-1.64, 0.6, 7.7, 8.7, 9.3], "RPBE": [-0.91, 0.58, 8.0, 8.9, 9.5], "bonds_at_the_saddle": "C–H 1.56 Å", "log10_prefactor": 13.9}, {"step": "Rh(C2H4)2(Cp)* + H* → Rh(C2H4)2* + CpH*", "note": "Its top isn't a converged saddle, but is held where a learned potential's was.", "rev-vdW-DF2": [-1.26, 0.9, 3.9, 5.5, 6.7], "r²SCAN+rVV10": [-1.38, 1.0, 2.8, 4.6, 5.9], "optB88-vdW": [-1.32, 0.87, 4.2, 5.8, 6.9], "RPBE": [-0.73, 0.64, 6.6, 7.8, 8.6], "log10_prefactor": 13.5}, {"step": "Rh(C2H4)2(Cp)* → Rh(C2H4)2Cp(g)", "rev-vdW-DF2": [1.41, 1.41, 2.7, 5.2, 6.9], "r²SCAN+rVV10": [1.77, 1.77, -1.2, 2.0, 4.2], "optB88-vdW": [1.38, 1.38, 3.0, 5.5, 7.2], "RPBE": [-0.27, 0.0, 13.0, 13.1, 13.1], "log10_prefactor": 17.6}], "HCHO*": [{"step": "HCHO* → HCO* + H*", "values": "as above"}, {"step": "HCHO* → HCHO(g)", "rev-vdW-DF2": [1.13, 1.13, 6.0, 7.9, 9.3], "r²SCAN+rVV10": [1.4, 1.4, 3.2, 5.6, 7.3], "optB88-vdW": [1.11, 1.11, 6.2, 8.1, 9.4], "RPBE": [0.34, 0.34, 13.0, 13.1, 13.1], "log10_prefactor": 17.9}, {"step": "HCHO* → CH2* + O*", "rev-vdW-DF2": [-0.33, 1.1, 2.1, 4.1, 5.5], "r²SCAN+rVV10": [-0.43, 1.14, 1.7, 3.7, 5.2], "optB88-vdW": [-0.24, 1.08, 2.3, 4.2, 5.6], "RPBE": [-0.23, 1.13, 1.8, 3.9, 5.3], "bonds_at_the_saddle": "C–O 2.04 Å", "log10_prefactor": 13.8}], "C2H4*": [{"step": "C2H4* → CH2CH* + H*", "rev-vdW-DF2": [-0.07, 0.45, 9.0, 9.5, 9.9], "r²SCAN+rVV10": [-0.17, 0.44, 9.0, 9.6, 10.0], "optB88-vdW": [0.08, 0.56, 7.8, 8.6, 9.1], "RPBE": [0.13, 0.62, 7.2, 8.1, 8.7], "bonds_at_the_saddle": "C–H 1.61 Å", "log10_prefactor": 13.5}, {"step": "C2H4* → C2H4(g)", "values": "as above"}, {"step": "C2H4* → 2 CH2*", "rev-vdW-DF2": [0.23, 1.23, 0.4, 2.6, 4.1], "r²SCAN+rVV10": [0.11, 1.25, 0.2, 2.4, 3.9], "optB88-vdW": [0.42, 1.32, -0.6, 1.7, 3.4], "RPBE": [0.47, 1.39, -1.3, 1.1, 2.8], "bonds_at_the_saddle": "C–C 1.97 Å", "log10_prefactor": 13.4}], "(Cp)*": [{"step": "(Cp)* → cyclo[CCHCHCHCH]* + H*", "values": "as above"}, {"step": "(Cp)* → CHCHCHCHCH*", "rev-vdW-DF2": [0.36, 1.14, 1.6, 3.6, 5.0], "r²SCAN+rVV10": [0.31, 1.17, 1.3, 3.3, 4.8], "optB88-vdW": [0.44, 1.2, 0.9, 3.0, 4.5], "RPBE": [0.47, 1.23, 0.6, 2.8, 4.3], "bonds_at_the_saddle": "C–C 1.99 Å", "log10_prefactor": 13.6}]}, "the_precursor_alone": {"about": "One dose and purge of the precursor on the clean face at 400 °C, in rev-vdW-DF2's simulation.", "gases_given_off_less_taken_up_per_nm2": {"H2(g)": 6.1, "C2H4(g)": 2.4, "Rh(C2H4)2Cp(g)": -2.3}, "left_on_each_nm2": {"CCHCHC*": 3.1, "CCHCHCHC*": 0.63, "C*": 0.25}, "one_of_its_routes": "Rh(C2H4)2Cp(g) → Rh(s) + CCHCHCHC* + 2 C2H4(g) + H2(g)", "steps": [{"step": "Rh(C2H4)2Cp(g) → Rh(C2H4)2(Cp)*", "values": "as above"}, {"step": "Rh(C2H4)2(Cp)* → Rh(cyclo[CCHCHCHCH])(C2H4)2* + H*", "values": "as above"}, {"step": "Rh(cyclo[CCHCHCHCH])(C2H4)2* → Rh(C2H4)2* + cyclo[CCHCHCHCH]*", "rev-vdW-DF2": [0.53, 0.53, 7.2, 8.2, 8.9], "r²SCAN+rVV10": [0.51, 0.61, 6.2, 7.4, 8.2], "optB88-vdW": [0.51, 0.51, 7.9, 8.8, 9.4], "RPBE": [0.4, 0.4, 8.7, 9.5, 10.0], "bonds_at_the_saddle": "Rh–C 2.85 Å", "log10_prefactor": 12.9}, {"step": "Rh(C2H4)2* → Rh(C2H4)* + C2H4*", "values": "as above"}, {"step": "cyclo[CCHCHCHCH]* → CHCHCHCHC*", "values": "as above"}, {"step": "CHCHCHCHC* → CCHCHCHC* + H*", "values": "as above"}, {"step": "Rh(C2H4)* → Rh* + C2H4*", "values": "as above"}, {"step": "C2H4* → C2H4(g)", "times": "2", "values": "as above"}, {"step": "2 H* → H2*, with no saddle by assumption", "note": "Many starts of H2* fell apart as they relaxed on the learned potential PET-MAD, so the simulation lets it split and rejoin with no saddle, beside any path that has one. DFT didn't test that.", "reaction_energy_eV": {"rev-vdW-DF2": 0.57, "r²SCAN+rVV10": 0.62, "optB88-vdW": 0.53, "RPBE": 0.53}}, {"step": "H2* → H2(g)", "rev-vdW-DF2": [0.47, 0.47, 9.4, 10.2, 10.7], "r²SCAN+rVV10": [0.65, 0.65, 7.4, 8.6, 9.3], "optB88-vdW": [0.39, 0.39, 10.3, 10.9, 11.3], "RPBE": [0.22, 0.22, 12.0, 12.3, 12.6], "log10_prefactor": 14.3}, {"step": "Rh* → Rh(s)", "values": "as above"}]}, "by_thermodynamics": {"about": "Each reactant's most favourable overall reaction by itself or with the film, whatever its rate, among the calculated solids and this network's gases, by rev-vdW-DF2's free energy at 300 °C.", "Rh(C2H4)2Cp": {"reaction": "Rh(C2H4)2Cp(g) → Rh(s) + 23/4 C(s) + 13/4 CH4(g)", "electronic energy, and free energy at 200, 300 and 400 °C with each gas at 1 bar, in eV": {"rev-vdW-DF2": [-4.73, -6.01, -6.25, -6.48], "r²SCAN+rVV10": [-4.85, -6.12, -6.36, -6.59], "optB88-vdW": [-4.82, -6.1, -6.34, -6.57], "RPBE": [-3.99, -5.27, -5.51, -5.74]}, "agreement": "The functionals agree on the sign at 300 °C, where they differ by up to 0.85 eV, or 14% of its mean size."}, "HCHO": {"reaction": "HCHO(g) → 1/2 CO2(g) + 1/2 CH4(g)", "electronic energy, and free energy at 200, 300 and 400 °C with each gas at 1 bar, in eV": {"rev-vdW-DF2": [-1.35, -1.21, -1.19, -1.17], "r²SCAN+rVV10": [-1.45, -1.31, -1.29, -1.28], "optB88-vdW": [-1.33, -1.19, -1.17, -1.15], "RPBE": [-1.36, -1.22, -1.21, -1.19]}, "agreement": "The functionals agree on the sign at 300 °C, where they differ by up to 0.12 eV, or 10% of its mean size."}}, "decomposition_in_the_gas": {"method": "Single points in Gaussian bases in our DFT code, on PBE0-D3(BJ) structures, for the single steps that a search with the learned potential OrbMol-v2 found likeliest. Saddles have transition-state theory's rates, and bonds that break without one a ceiling, from rejoining at every collision. The rates are for 10 Pa of the vapour in 100 Pa of N2, and are forward ones alone, so less is lost where the products rejoin. Surfaces, chains and routes of several steps aren't counted, and can be far faster. Against 5 measured rates of silanes' and aluminium alkyls' eliminations at high pressure, the rates were off by a mean factor of 18.1 in ωB97M-V, 19.8 in PBE0-D3(BJ) and 86.0 in r²SCAN-D4. As free-energy barriers, in ωB97M-V, 8 differences between them of over 0.2 eV (0.68 on average) were 29% off, and 100% had the right sign. So ωB97M-V missed our pass mark (tenfold, with differences under 50% off and 85% right in sign). No transition metal's rate was checked, nor the slowing at low pressure. These rates aren't in the simulation.", "Rh(C2H4)2Cp": {"fastest_at_400_°C": "Rh(C2H4)2Cp → Rh(C2H4)Cp + C2H4", "log10 of a ceiling on the calculated channels' forward rate per second at 200, 300 and 400 °C": {"ωB97M-V": [0.8, 3.8, 5.6], "PBE0-D3(BJ)": [-0.7, 2.6, 4.8], "r²SCAN-D4": [-1.7, 1.7, 4.1], "ωB97M(2)": [-1.8, 1.7, 4.1], "CCSD(T)": [-0.9, 2.4, 4.7]}}, "HCHO": {"fastest_at_400_°C": "HCHO → CO + H2", "log10 of the calculated channels' forward rate per second at 200, 300 and 400 °C": {"ωB97M-V": [-27.2, -20.6, -16.0], "PBE0-D3(BJ)": [-26.6, -20.1, -15.5], "r²SCAN-D4": [-25.1, -18.9, -14.5], "ωB97M(2)": [-28.1, -21.3, -16.5], "CCSD(T)": [-27.1, -20.5, -15.9]}}}}, "simulated_growth": {"about": "Simulated every 25 °C. Growth is the metal's atoms a nm² in the last cycle, and counts from 0.15. It's unlimited, as in chemical vapour deposition, if it's over 30 or if a dose of the precursor by itself still deposits over a quarter as much after 200 to 1,900 s of it, on the shared steps, which lack any traps or routes that this cycle's add. That deposit may then still be changing, by tenfold or more. What one reactant deposits otherwise is named at about that share, and etching is a net loss of the metal. Such rates assume an endless supply of gas. Self-limited growth needn't be saturated, since the cycle may clear the residues that stop a reactant by itself. A window is where growth is self-limited, the metal's share of the deposit is within 9 at.% of the film's, the precursor doesn't go on depositing with its residues, and no foreign solid is named. One is named only if it's favoured at the end of every dose (in unlimited growth, of the precursor's), among the elements and the incomplete set of compounds, nearly all binary, that were calculated. The face also has to hold over one atom a nm² of each of its foreign elements, even if only in whole ligands, so a solid may be favoured within a window too. Of several, the one that gains most for each of its atoms is named, though another may be more stable. All four functionals put every checked deposition from a halide, a carbonyl or RuO4 too far uphill, by about half of its enthalpy's mean size, so a lack of growth, or etching, may be false even where they agree.", "doubt": "The precursor's carbon has no sink in the model's main runs, so any that stays shuts the face, and limits the growth by assumption. A lack of deposition by the precursor alone, or a window's upper end, is therefore no sign that it's stable. In the other limit, if its carbon can also become graphite with no barrier, which may be too easy, the precursor alone first goes on depositing at 350 °C in rev-vdW-DF2. Only bare C atoms and chains become graphite, so any other fragments can jam the face, and delay that by over 100 K.", "rev-vdW-DF2": {"outcomes": {"50 to 650 °C": "no growth of Rh, with solid C favoured"}, "°C": [100, 150, 200, 250, 300, 350, 400], "Rh in a cycle": [0, 0, 0, 0, 0, 0, 0], "Rh from the precursor alone, with no sink for its carbon": [0.012, 0, 0, 0, 0, 0.0053, 0], "Rh from the precursor alone, if its residues can form solids, and its carbon graphite, with no barrier": [0.028, 0, 0, 0, 0, 0.2, 3.4], "C left in broken ligands by its first dose": [7.7, 14, 15, 16, 16, 16, 16], "at_400_°C_where_the_cycles_give_no_growth": {"left_on_each_nm2": {"CCHCHC*": 4.4}, "most_limiting_step": "C2H2* → C2H2(g), in the dose and purge of HCHO. Its barrier on the bare face is 2.86 eV. Made ten times faster both ways, it raises the growth a few cycles later from 0.0047 to 0.029, the most of 26 tried that pile up no residue. Over the last 20 of 200 more cycles the mean growth is 0.029 with that haste, and 0.0047 without."}}, "r²SCAN+rVV10": {"outcomes": {"50 to 650 °C": "no growth of Rh, with solid C favoured"}, "°C": [100, 150, 200, 250, 300, 350, 400], "Rh in a cycle": [0, 0, 0.0066, 0, 0, 0, 0.0058], "Rh from the precursor alone, with no sink for its carbon": [0, 0.01, 0, 0, 0, 0, 0], "Rh from the precursor alone, if its residues can form solids, and its carbon graphite, with no barrier": [0, 0.0099, 0.0068, 0, 0, 0.01, 3.1], "C left in broken ligands by its first dose": [8.4, 13, 15, 16, 16, 16, 16], "at_400_°C_where_the_cycles_give_no_growth": {"left_on_each_nm2": {"CCHCHC*": 4.4}, "most_limiting_step": "C2H2* → C2H2(g), in the dose and purge of HCHO. Its barrier on the bare face is 3.15 eV. Made ten times faster both ways, it raises the growth a few cycles later from 0.0058 to 0.017, the most of 24 tried that pile up no residue. Over the last 20 of 200 more cycles the mean growth is 0.017 with that haste, and 0.0058 without."}}, "optB88-vdW": {"outcomes": {"50 to 575 °C": "no growth of Rh, with solid C favoured", "600 to 650 °C": "self-limited growth, with solid C favoured"}, "°C": [100, 150, 200, 250, 300, 350, 400], "Rh in a cycle": [0, 0, 0, 0, 0, 0, 0.012], "Rh from the precursor alone, with no sink for its carbon": [0, 0, 0, 0, 0, 0.0054, 0], "Rh from the precursor alone, if its residues can form solids, and its carbon graphite, with no barrier": [0.0055, 0, 0, 0, 0, 0.11, 3.2], "C left in broken ligands by its first dose": [5.1, 13, 15, 16, 16, 16, 16], "at_400_°C_where_the_cycles_give_no_growth": {"left_on_each_nm2": {"CCHCHC*": 4.4}, "most_limiting_step": "C2H2* → C2H2(g), in the dose and purge of HCHO. Its barrier on the bare face is 2.71 eV. Made ten times faster both ways, it raises the growth a few cycles later from 0.012 to 0.091, the most of 25 tried that pile up no residue. Over the last 20 of 200 more cycles the mean growth is 0.091 with that haste, and 0.012 without."}}, "RPBE": {"outcomes": {"50 to 475 °C": "no growth of Rh", "500 to 650 °C": "no growth of Rh, with solid C favoured"}, "°C": [100, 150, 200, 250, 300, 350, 400], "Rh in a cycle": [0, 0, 0, 0, 0, 0, 0], "Rh from the precursor alone, with no sink for its carbon": [0, 0, 0, 0, 0, 0, 0], "Rh from the precursor alone, if its residues can form solids, and its carbon graphite, with no barrier": [0, 0, 0, 0, 0, 0, 0], "C left in broken ligands by its first dose": [0, 0, 0, 0, 0, 0, 0], "at_400_°C_where_the_cycles_give_no_growth": {"left_on_each_nm2": {"C*": 0.2}, "most_limiting_step": "Rh(C2H4)2(Cp)* → Rh(C2H4)2* + (Cp)*, in the dose and purge of Rh(C2H4)2Cp. Its barrier on the bare face is 0.46 eV. Made ten times faster both ways, it raises the growth a few cycles later from 7.9e-05 to 0.00066, the most of 32 tried that pile up no residue. Over the last 20 of 200 more cycles the mean growth is 0.00039 with that haste, and 6.9e-05 without."}}, "rev-vdW-DF2, if every adsorbate crowds every other": {"50 to 550 °C": "no growth of Rh, with solid C favoured", "575 to 650 °C": "self-limited growth, with solid C favoured"}}, "one_simulated_cycle": {"about": "Cycle 10 of rev-vdW-DF2's simulation at 400 °C, on each nm². Only the largest amounts are given.", "doses": [{"dose": "Rh(C2H4)2Cp", "gases_given_off_less_taken_up": {"C2H4(g)": 0.0093}, "left_after_its_purge": {"CCHCHC*": 4.4}}, {"dose": "HCHO", "gases_given_off_less_taken_up": {"HCHO(g)": -43000, "H2(g)": 43000, "CO(g)": 43000, "C2H2(g)": 0.017, "CO2(g)": 0.011}, "left_after_its_purge": {"CCHCHC*": 4.4}}]}, "simulated_window_up_to_400_°C": {"rev-vdW-DF2": "none", "r²SCAN+rVV10": "none", "optB88-vdW": "none", "RPBE": "none", "agreement": "No functional has one.", "rev-vdW-DF2, if every adsorbate crowds every other": "none"}}